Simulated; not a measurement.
{"film": "Ru", "face": "Ru(10-11)", "precursor": "Ru(acac)3", "co_reactants": ["SiH4"], "abbreviations": {"Hacac": "acetylacetone (enol), C5H8O2", "acac": "acetylacetonate, C5H7O2"}, "about": "A calculated cycle of thermal atomic layer deposition (ALD), in growth on one face of the film itself, so it says nothing of nucleation on another material. Its values are calculated, and use a measurement only where they say so. The precursor and the process may never have been tried, and volatility wasn't calculated. * marks an adsorbed species, (g) a gas and (s) a solid. Formulas show which atoms are joined, and no multiple bonds.", "caveat": "In rev-vdW-DF2's tests of this slab with Cl, CO and an adatom, a finer k-mesh than the energies' moved an energy of adsorption by up to 0.02 eV (1.0%), a wider cell (where the site was the same) by 0.008 eV (0.4%), and more held layers by 0.09 eV (4.8%), where the percentages are of those energies' mean size.", "series": ["Thermal ALD on Ru(10-11) with SiH4, in which the metal's precursor changes", "Thermal ALD on Ru(10-11) from Ru(acac)3, in which the co-reactant changes", "Thermal ALD from Ru(acac)3 and SiH4, in which the film or its face changes"], "conditions": "Ru(acac)3 at 10 Pa for 2 s, then SiH4 at 100 Pa for 10 s, each followed by 5 s in vacuum.", "method": {"slab": "The slab was cut from the crystal at rev-vdW-DF2's lattice (a = 2.711, c = 4.276 Å), and is 6.5 Å thick, with its lowest 50% of atoms held. In rev-vdW-DF2 its surface energy is 10% above that of the lowest face that was tried, (0001).", "dft": "Plane-wave PAW DFT in our DFT code. Each adsorbed fragment and each step was calculated alone on a slab about 11 to 14 Å wide. Learned potentials proposed poses and paths, and rev-vdW-DF2 gave the structures and the adsorbates' harmonic vibrations. r²SCAN+rVV10, optB88-vdW and RPBE are single points on those. optB88-vdW is close kin to rev-vdW-DF2, so their agreement shows little. RPBE has no dispersion, and can leave a molecule unbound on those structures, which acts as a false barrier to its landing, so its kinetics means little for bulky precursors.", "network": "The steps were listed by rule: the loss of each ligand, the scissions of small fragments, chosen transfers of H and of ligands, and the ways to volatile products. A step outside that list may be faster. A metal complex or silane that any of our cycles doses is taken only in the pose in which it lands, even where a step makes it on the face. Some have a form that is lower by 0.2 to about 2 eV, so such a step can be far too slow. A larger ligand breaks down only by the one or two routes that a rough search with the learned potential PET-MAD found easiest, and takes H in one order. That choice matters: for one Ru precursor, adding other cycles' carbon fragments cut the growth 7 to 600 times, and the precursor's own deposition thousands of times.", "rates": "Harmonic transition-state theory, on the adsorbates' own modes less a saddle's lowest, with those under 50 cm⁻¹ raised to that, and ideal gases with their full entropy. There's no tunnelling, and equivalent paths count once. Diffusion and a molecule's landing in its adsorbed state are assumed to have no barrier. An atom joins or leaves a solid, with no barrier, as a bare adatom. On a flat face a lone one usually lies well above the solid, so the last ligand may leave more easily at a real step or island. A metal atom can also do so with one of the face's O, as at a kink, and in a further run with one halogen. Either can give etching, which may or may not be real. Where DFT's layers of a compound film's own elements, or of Al or Zn, gather into islands, atoms also pass straight between those and the solids, which can speed etching as well as growth, though a step's values are a lone adatom's. Other atoms first have to leave theirs.", "simulation": "Our own mean-field rate equations, with 15 sites a nm² and nothing fitted to measurements, ran from the clean face for up to 100 cycles. Residues can go on building up for thousands, so even a growth that isn't marked as still changing may later fall, or stop. By-products never return, one with a metal, Si or B but no C or H leaves no faster than its vapour pressure in that functional allows (where it isn't also a reactant, and the calculated solids and 100 Pa of O2 can make it up; RPBE's is often many powers of ten above the others', and can give false etching), and the face keeps its structure. In a cycle, residues stay on top and block the face, and a solid that their chemical potentials favour is only noted. The precursor was also run by itself, on the steps that all its cycles on this face share, and once more with its metal's carbides, nitrides, oxides and phosphides free to grow and one atomic layer of the film within reach. Any carbon of its own can also become graphite, with no barrier, in a third such run, and in no other. In those three its own O, and its N except on a nitride, are crowded as its other fragments are. No other solid has a surface of its own, so the model can miss the growth of an oxide that ends a real window. The cycles ended sooner only where they repeated exactly, or were very slow to integrate. Any others are marked as still changing if their deposit varied by over 5% plus 0.005 atoms a nm² in the last 30, unless they swing. A swing's mean can depend on the time steps. Si or B that nothing takes up stays adsorbed, so its dose limits itself by assumption. Bare foreign adatoms that are under 1e-20 a site name no solid, unless the face also holds islands of them, or bare carbon chains.", "crowding": "A fragment's binding weakens as in DFT's layers of it, or of one with the same two or more atoms other than H, and steeply beyond the densest, which a small cell can make too sharp for a large ligand. Any other, and NH3, is raised by the layer's spreading pressure times its van der Waals footprint, and if it's volatile by at most its binding. Any attraction in DFT's layers is left out, unless single atoms gather into islands. A gas with a calculated vapour pressure counts as volatile above 1e-4 Pa, a sharp switch that can itself start or stop the growth. Only this cycle's own layers lend their curves, so another cycle on this face may crowd the same fragment differently. A molecule that may lie on top of the layer takes almost no room, so one that evaporates slowly can pile up past a layer. A metal complex's saddle is raised as its reactants are, and any other by the mean of its two sides. There are no hydrogen bonds between unlike species, so NH3 and H2O are hindered too much. In 5678 of our rev-vdW-DF2 calculations of a fragment or a saddle in a layer of another, made after this rule was chosen, the mean rise was 0.52 eV, and 0.80 eV by this rule, whose mean error was 0.50 eV (77% of the rises' mean size). 40% of those layers were of O, CO, Cl or F, and 75% on pure metals. A full layer can jam, since a step's products need their whole size in it, which can give a false lack of growth. Growth can be very sensitive to those sizes: making one residue 7% smaller cut one cycle's a hundredfold, and giving fragments that differ only in H their own sizes, in place of one, moved some onsets by over 200 K, in several functionals alike. The model also assumes that H crowds only H, that bare metal atoms crowd only each other, that a co-reactant's own O, N, halogen, Si, B, Al or Zn species crowd only each other (but for O beside a halide or oxide precursor), and that all the rest crowd each other. In DFT's layers those groups do crowd each other. The assumption stands in for a real layer's defects and for reactions on top of it, so the groups' amounts can add up to more than a real face holds. One further run has a single group. Where a layer was calculated in two cells, and its lone fragment binds more strongly in the wider one than in the narrower, that gain is left out, as is any smaller repulsion."}, "checks_against_measurements": ["This model missed our pass mark against published processes (70% of each outcome right, and temperatures within 50 K, better than guessing their median and 75% in order). So did an earlier version, whose cases guided its changes. It ran at its own doses, on flat faces, and is fitted to no case, but wasn't built blind to any. Growth counted, self-limited or not, at any temperature that the paper tried, unless one foreign solid stayed favoured. The figures are rev-vdW-DF2's. Its new cases are too few for a pass. Of 6 processes that grew the metal, it grew it in 3, but all of those are just old cases with one more dose. In 6 that grew an oxide or a nitride, it grew no metal, but nothing else either. For 7 precursors, its temperatures of decomposition were a mean 219 K from the published ones (42% of the absolute temperature; +162 K with its sign), or 120 K (23%; +40 K) if their carbon can become graphite, against 85 K for guessing their median. Many of the published ones are only upper bounds, and one is disputed. On the old cases, which are no test of the changes, it grew the metal in 19 of the 24 that did (RPBE in 4, and rev-vdW-DF2 in 2 if every adsorbate crowds every other), and wrongly in 3 of the 11 that didn't. It was off by 78 K (16%; +58 K) in 18 lowest reported temperatures of growth, against 47 K for guessing, and by 267 K (50%; +255 K) in 8 of decomposition, or 126 K (24%; +37 K) with graphite, against 86 K. Temperatures outside 50 to 650 °C count as those ends, and without graphite 9 of the 15 precursors didn't decompose below 650 °C. Most of the processes that grew the metal burn the ligands of Ru, Rh or Ir, and none confirms the model's growth from a chloride, or of a silicide or an aluminide.", "The model also missed our pass mark on published processes for Co, Cu, Ni, Pt, W and four nitrides, with no silicide or aluminide among them. They were listed beforehand, but the model was then changed after runs on closely related cycles, and a few weren't calculated. In rev-vdW-DF2 it grew the metal in 13 of 15 that did (7 if every adsorbate crowds every other, and 4 in RPBE), though two of those were only a Cu precursor's own decomposition. The count stayed at 13 until more of nitrogen's steps were added, which made it 14, but that came after these results had been seen, so the gain is no test. It grew the metal in just 2 of 12 more that had been set aside as poorer tests. It grew a conducting nitride in 2 of 10 that did, and only from 450 °C. Of 28 that gave an oxide, another nitride or nothing, it wrongly grew the conductor in 11 (4 with that crowding), and nothing in 14. With O₂ or O₃ as the only co-reactant, all 12 processes of Co, Cu, Ni and W really gave oxides, but it gave the metal in 7. It was off by a mean 122 K (23% of the absolute temperature; +89 K with its sign) in 11 lowest reported temperatures of growth, most of all on the nitrides, against 79 K for guessing their median. In 11 temperatures of decomposition, many only bounds and none on Cu or Ni, it was off by 264 K (51%; +264 K), or 135 K (26%; +84 K) with graphite, against 66 K. Those figures count as 650 °C the 2 that didn't grow below that, and the 7 that didn't decompose (1 with graphite).", "Against the tabulated enthalpies of 26 whole reactions of 12 precursors (halides, carbonyls and RuO₄), for each molecule of precursor, the mean absolute error was 1.57 eV (47% of the mean size) in rev-vdW-DF2, 1.59 (47%) in r²SCAN+rVV10, 1.94 (57%) in optB88-vdW and 1.76 (52%) in RPBE. Every one was too far uphill in every method, so the methods' spread doesn't show this error. VASP repeated three of them in all but RPBE, and was a further 0.05 to 0.36 eV uphill (2% to 13% of the error). In rev-vdW-DF2, 93 differences between them of over 0.3 eV (5.1 on average) were 15% off, and 95% had the right sign. So rev-vdW-DF2 missed our pass mark (0.5 eV and 15%). For 3 that burn two precursors' ligands, the mean absolute error was 5.53 eV (8.9% of the mean size) in rev-vdW-DF2, 4.46 (7.1%) in r²SCAN+rVV10, 5.67 (9.1%) in optB88-vdW and 4.88 (7.8%) in RPBE. So rev-vdW-DF2 missed our pass mark (the same).", "Against 15 barriers of small molecules on Ru, Rh, Ir and NiAl, derived from measurements (three are those of functionals that match molecular beams, one of them RPBE), the mean absolute error was 0.41 eV (46% of the mean size) in rev-vdW-DF2, 0.50 (55%) in r²SCAN+rVV10, 0.35 (39%) in optB88-vdW and 0.16 (18%) in RPBE. On average rev-vdW-DF2 put the 7 from the gas 0.56 eV (77%) too low, the 5 splittings on the surface 0.29 eV (31%) too low and the 3 recombinations 0.28 eV (22%) too high. In rev-vdW-DF2, 29 differences between them of over 0.2 eV (0.87 on average) were 58% off, and 86% had the right sign. So rev-vdW-DF2 missed our pass mark (0.2 eV and 25%, with differences under 50% off and 85% right in sign). RPBE met it. Trends between faces are barely tested. No measured case had a halogen, a precursor or a large ligand, or was on Mo or a silicide.", "Against 9 binding energies of H, O and small molecules on Ru, Rh and Ir, derived from measurements, the mean absolute error was 0.33 eV (29% of the mean size) in rev-vdW-DF2, 0.49 (43%) in r²SCAN+rVV10, 0.33 (29%) in optB88-vdW and 0.29 (25%) in RPBE. In rev-vdW-DF2, all of them were too strong. RPBE's error is mostly that of NH₃ and two alkanes, which it binds too weakly or not at all. In rev-vdW-DF2, 7 differences between them of over 0.2 eV (0.61 on average) were 25% off, and 100% had the right sign. So rev-vdW-DF2 missed our pass mark (0.2 eV and 25%, with differences under 50% off and 85% right in sign). Trends between faces are barely tested. No measured case had a halogen, a precursor or a large ligand, or was on Mo or a compound."], "this_network": {"fragments": 72, "steps": {"with a saddle": 93, "with no saddle on their lowest proposed path": 5, "with an estimated top": 3}, "layers": 14}, "how_steps_are_given": "Each functional's list is the reaction energy and the barrier (electronic, in eV), and log10 of the rate constant per second at 200, 300 and 400 °C. All are for the bare face, and count from reactants that lie apart, so crowding changes them. A rate is the constant times each reactant's coverage, and a landing's is for one site at its dose's pressure. The bonds and the prefactor are rev-vdW-DF2's, and the prefactor goes with the electronic barrier at 300 °C. The lists of fastest steps rank only scissions, chosen transfers and desorption, and not additions or most other reverse steps, which may be faster.", "cycle": {"simulation": "rev-vdW-DF2's at 400 °C", "outcome": "no growth of Ru, with solid Si favoured", "route": "A closed route for one unit of film, which doesn't run at any useful rate. It's pieced together from the commonest steps in any of that simulation's cycles, with a preference for taking up a co-reactant and for ordinary by-products.", "net": {"reaction": "Ru(acac)3(g) + 27/10 SiH4(g) → Ru(s) + 27/10 SiH3OC(CH3)(CHC(CH3)(O))(g) + 3/10 CO2(g) + 6/5 CH4(g)", "electronic energy, and free energy at 200, 300 and 400 °C with each gas at 1 bar, in eV": {"rev-vdW-DF2": [-2.57, -3.0, -3.13, -3.25], "r²SCAN+rVV10": [-2.47, -2.9, -3.03, -3.16], "optB88-vdW": [-2.36, -2.78, -2.91, -3.04], "RPBE": [-2.61, -3.03, -3.16, -3.29]}, "agreement": "The functionals agree on the sign at 300 °C, where they differ by up to 0.25 eV, or 8% of its mean size.", "by_other_methods": {"about": "Enthalpy at 298 K, partly from measurement. The gases and the solid's free atoms are in each method, in Gaussians, with rev-vdW-DF2's vibrations. The atoms condense by their elements' measured enthalpies of sublimation (CRC Handbook, 2000), and a compound forms from its elements in rev-vdW-DF2. It has no spin–orbit coupling, whose lowering of a heavy atom would put deposition further downhill. No rate or simulation uses it. Against the tabulated enthalpies of 12 reductions of gaseous halides and oxides by H₂, the mean absolute error was 0.46 eV (20% of the mean size) in ωB97M-V, 0.55 (23%) in ωB97M(2) and 0.35 (15%) in CCSD(T). So ωB97M-V missed our pass mark (0.5 eV and 15%). On the 26 reactions by which the slabs' methods were checked, the mean absolute error was 0.72 eV (21% of the mean size) in ωB97M-V, 0.85 (25%) in ωB97M(2) and 0.32 (9.4%) in CCSD(T). On the 3 that burn ligands, the mean absolute error was 1.68 eV (2.7% of the mean size) in ωB97M-V, 1.68 (2.7%) in ωB97M(2) and 0.32 (2.1%) in CCSD(T) (on the 1 that gave a value). No scored case had Rh or Ir.", "enthalpy_at_25_°C_eV": {"ωB97M-V": -3.03, "ωB97M(2)": -2.53}}}, "doses": [{"dose": "Ru(acac)3", "sum": "Ru(acac)3(g) + 6 CHCC* + 27/10 Si* → Ru(s) + 27/10 SiH3OC(CH3)(CHC(CH3)(O))(g) + 3/10 CO2(g) + 48/5 C2*", "steps": [{"step": "Ru(acac)3(g) → Ru(acac)3*", "rev-vdW-DF2": [-5.55, 0.0, 3.6, 3.6, 3.5], "r²SCAN+rVV10": [-6.45, 0.0, 3.6, 3.6, 3.5], "optB88-vdW": [-5.32, 0.0, 3.6, 3.6, 3.5], "RPBE": [-0.76, 0.0, 1.8, 0.2, -0.9]}, {"step": "Ru(acac)3* → Ru(acac)2* + acac*", "rev-vdW-DF2": [-0.85, 0.5, 7.7, 8.7, 9.4], "r²SCAN+rVV10": [-0.81, 0.67, 5.9, 7.3, 8.2], "optB88-vdW": [-0.61, 0.43, 8.5, 9.3, 9.9], "RPBE": [-0.41, 0.28, 10.1, 10.7, 11.1], "bonds_at_the_saddle": "Ru–O 2.78 Å", "log10_prefactor": 13.1}, {"step": "Ru(acac)2* → Ru(CH3C(O)CHC(CH2)O)(acac)* + H*", "times": "3/10", "rev-vdW-DF2": [-0.72, 0.08, 12.0, 12.0, 12.0], "r²SCAN+rVV10": [-0.94, 0.0, 13.0, 13.1, 13.1], "optB88-vdW": [-0.67, 0.16, 11.2, 11.3, 11.4], "RPBE": [-0.39, 0.41, 8.5, 9.1, 9.5], "bonds_at_the_saddle": "C–H 1.41 Å", "log10_prefactor": 12.7}, {"step": "Ru(CH3C(O)CHC(CH2)O)(acac)* → Ru(acac)* + CH3C(O)CHC(CH2)O*", "times": "3/10", "rev-vdW-DF2": [-0.5, 1.49, 0.1, 2.8, 4.7], "r²SCAN+rVV10": [-0.37, 1.6, -1.1, 1.8, 3.8], "optB88-vdW": [-0.53, 1.46, 0.3, 3.0, 4.9], "RPBE": [-0.89, 1.07, 4.5, 6.4, 7.8], "bonds_at_the_saddle": "Ru–O 2.93 Å", "log10_prefactor": 15.8}, {"step": "Ru(acac)2* → Ru(acac)* + acac*", "times": "7/10", "note": "Its lowest proposed path only rose, with no saddle, so the barrier is a lower bound for that path.", "rev-vdW-DF2": [-0.66, 1.15, 2.0, 4.1, 5.6], "r²SCAN+rVV10": [-0.68, 1.26, 0.7, 3.1, 4.7], "optB88-vdW": [-0.65, 0.97, 3.9, 5.7, 6.9], "RPBE": [-0.77, 0.79, 5.8, 7.2, 8.3], "log10_prefactor": 14.2}, {"step": "Ru(acac)* → Ru* + acac*", "rev-vdW-DF2": [-0.29, 0.65, 5.6, 6.8, 7.6], "r²SCAN+rVV10": [-0.31, 0.68, 5.3, 6.5, 7.4], "optB88-vdW": [-0.17, 0.68, 5.3, 6.5, 7.3], "RPBE": [-0.08, 0.87, 3.3, 4.8, 5.9], "bonds_at_the_saddle": "Ru–O 3.27 Å", "log10_prefactor": 12.5}, {"step": "CH3C(O)CHC(CH2)O* → CH2C(O)CHC(CH2)O* + H*", "times": "3/10", "rev-vdW-DF2": [-0.51, 0.26, 11.1, 11.4, 11.6], "r²SCAN+rVV10": [-0.65, 0.2, 11.8, 12.0, 12.1], "optB88-vdW": [-0.42, 0.36, 10.1, 10.6, 10.9], "RPBE": [-0.29, 0.44, 9.2, 9.8, 10.3], "bonds_at_the_saddle": "C–H 1.43 Å", "log10_prefactor": 13.7}, {"step": "CH2C(O)CHC(CH2)O* → CH2C(O)CHC(CH)O* + H*", "times": "3/10", "rev-vdW-DF2": [0.13, 0.85, 5.8, 7.1, 8.1], "r²SCAN+rVV10": [0.07, 0.87, 5.7, 7.0, 8.0], "optB88-vdW": [0.28, 0.98, 4.5, 6.0, 7.1], "RPBE": [0.34, 1.03, 3.9, 5.5, 6.7], "bonds_at_the_saddle": "C–H 1.60 Å", "log10_prefactor": 14.6}, {"step": "CH2C(O)CHC(CH)O* → CH2C(O)CHC(C)O* + H*", "times": "3/10", "rev-vdW-DF2": [-0.41, 0.46, 9.4, 10.2, 10.7], "r²SCAN+rVV10": [-0.53, 0.46, 9.4, 10.1, 10.6], "optB88-vdW": [-0.31, 0.49, 9.1, 9.9, 10.4], "RPBE": [-0.37, 0.21, 12.1, 12.3, 12.5], "bonds_at_the_saddle": "C–H 1.53 Å", "log10_prefactor": 14.2}, {"step": "CH2C(O)CHC(C)O* → CH2C(O)CHCC* + O*", "times": "3/10", "rev-vdW-DF2": [-0.74, 0.97, 3.7, 5.5, 6.7], "r²SCAN+rVV10": [-0.77, 1.1, 2.4, 4.4, 5.8], "optB88-vdW": [-0.76, 0.93, 4.1, 5.8, 7.0], "RPBE": [-0.86, 1.0, 3.4, 5.2, 6.5], "bonds_at_the_saddle": "C–O 2.01 Å", "log10_prefactor": 14.0}, {"step": "CH2C(O)CHCC* → CCCHCO* + CH2*", "times": "3/10", "rev-vdW-DF2": [0.11, 0.98, 3.8, 5.5, 6.7], "r²SCAN+rVV10": [0.08, 1.06, 3.0, 4.8, 6.1], "optB88-vdW": [0.2, 1.07, 2.9, 4.7, 6.0], "RPBE": [0.09, 1.04, 3.2, 4.9, 6.2], "bonds_at_the_saddle": "C–C 2.00 Å", "log10_prefactor": 14.1}, {"step": "CCCHCO* → CHCC* + CO*", "times": "3/10", "rev-vdW-DF2": [-0.77, 0.53, 8.4, 9.4, 10.1], "r²SCAN+rVV10": [-0.79, 0.61, 7.6, 8.7, 9.5], "optB88-vdW": [-0.7, 0.54, 8.4, 9.4, 10.0], "RPBE": [-0.86, 0.27, 11.2, 11.7, 12.0], "bonds_at_the_saddle": "C–C 1.58 Å", "log10_prefactor": 14.1}, {"step": "CHCC* → CHC* + C*", "times": "63/10", "rev-vdW-DF2": [-0.85, 0.91, 3.7, 5.3, 6.5], "r²SCAN+rVV10": [-0.99, 0.87, 4.2, 5.7, 6.8], "optB88-vdW": [-0.73, 1.04, 2.4, 4.3, 5.6], "RPBE": [-0.79, 0.96, 3.2, 4.9, 6.1], "bonds_at_the_saddle": "C–C 1.82 Å", "log10_prefactor": 13.4}, {"step": "CO* + O* → CO2*", "times": "3/10", "rev-vdW-DF2": [1.28, 1.52, -3.3, -0.5, 1.5], "r²SCAN+rVV10": [1.24, 1.58, -4.0, -1.0, 1.0], "optB88-vdW": [1.27, 1.46, -2.7, 0.1, 2.0], "RPBE": [1.4, 1.51, -3.2, -0.4, 1.6], "bonds_at_the_saddle": "C–O 1.68 Å", "log10_prefactor": 12.9}, {"step": "CO2* → CO2(g)", "times": "3/10", "rev-vdW-DF2": [0.86, 0.86, 7.4, 9.0, 10.1], "r²SCAN+rVV10": [1.14, 1.14, 4.4, 6.5, 8.0], "optB88-vdW": [0.79, 0.79, 8.1, 9.6, 10.6], "RPBE": [-0.15, 0.0, 13.0, 13.1, 13.1], "log10_prefactor": 16.5}, {"step": "CH2* → CH* + H*", "times": "3/10", "rev-vdW-DF2": [-0.92, 0.11, 12.5, 12.6, 12.7], "r²SCAN+rVV10": [-1.02, 0.1, 12.6, 12.7, 12.8], "optB88-vdW": [-0.86, 0.16, 12.0, 12.2, 12.3], "RPBE": [-0.84, 0.17, 11.9, 12.1, 12.2], "bonds_at_the_saddle": "C–H 1.45 Å", "log10_prefactor": 13.6}, {"step": "CH* + C* → CHC*", "times": "3/10", "rev-vdW-DF2": [1.05, 1.58, -3.8, -0.8, 1.3], "r²SCAN+rVV10": [1.2, 1.72, -5.2, -2.0, 0.2], "optB88-vdW": [0.97, 1.55, -3.5, -0.6, 1.4], "RPBE": [0.96, 1.52, -3.1, -0.3, 1.7], "bonds_at_the_saddle": "C–C 1.92 Å", "log10_prefactor": 13.1}, {"step": "CHC* → C2* + H*", "times": "33/5", "rev-vdW-DF2": [0.4, 1.44, -0.4, 2.0, 3.7], "r²SCAN+rVV10": [0.31, 1.44, -0.4, 2.0, 3.7], "optB88-vdW": [0.47, 1.51, -1.2, 1.3, 3.1], "RPBE": [0.49, 1.49, -1.0, 1.5, 3.3], "bonds_at_the_saddle": "C–H 1.46 Å", "log10_prefactor": 14.6}, {"step": "2 C* → C2*", "times": "3", "rev-vdW-DF2": [1.58, 2.15, -9.7, -5.7, -2.9], "r²SCAN+rVV10": [1.73, 2.28, -11.1, -6.9, -3.9], "optB88-vdW": [1.46, 2.12, -9.3, -5.4, -2.7], "RPBE": [1.48, 2.11, -9.3, -5.4, -2.6], "bonds_at_the_saddle": "C–C 1.90 Å", "log10_prefactor": 13.2}, {"step": "Ru* → Ru(s)", "reaction_energy_eV": {"rev-vdW-DF2": -0.82, "r²SCAN+rVV10": -0.86, "optB88-vdW": -0.75, "RPBE": -0.7}}, {"step": "Si* + H* → SiH*", "times": "27/10", "rev-vdW-DF2": [0.35, 0.86, 4.2, 5.8, 6.9], "r²SCAN+rVV10": [0.42, 0.92, 3.6, 5.3, 6.5], "optB88-vdW": [0.27, 0.81, 4.7, 6.2, 7.3], "RPBE": [0.23, 0.8, 4.8, 6.3, 7.4], "bonds_at_the_saddle": "Si–H 1.56 Å", "log10_prefactor": 13.3}, {"step": "SiH* + 3 H* → SiH4*, with no saddle by assumption", "times": "27/10", "note": "Many starts of SiH4* fell apart as they relaxed on the learned potential PET-MAD, so the simulation lets it split and rejoin with no saddle, beside any path that has one. DFT didn't test that.", "reaction_energy_eV": {"rev-vdW-DF2": 2.19, "r²SCAN+rVV10": 2.43, "optB88-vdW": 1.97, "RPBE": 1.95}}, {"step": "SiH4* → SiH3* + H*", "times": "27/10", "note": "Its lowest proposed path had no saddle. Any further barrier is the height of a pose on that path over the lowest one. In DFT further bonds parted beyond its top.", "rev-vdW-DF2": [-1.04, 0.0, 13.0, 13.1, 13.1], "r²SCAN+rVV10": [-1.18, 0.0, 13.0, 13.1, 13.1], "optB88-vdW": [-0.92, 0.0, 13.0, 13.1, 13.1], "RPBE": [-0.9, 0.0, 13.0, 13.1, 13.1], "log10_prefactor": 13.1}, {"step": "acac* + SiH3* → SiH3OC(CH3)(CHC(CH3)(O))*", "times": "27/10", "note": "Its top isn't a converged saddle, but is held where a learned potential's was.", "rev-vdW-DF2": [3.63, 3.68, -25.2, -18.1, -13.0], "r²SCAN+rVV10": [4.15, 4.21, -30.9, -22.8, -17.0], "optB88-vdW": [3.21, 3.21, -20.2, -13.9, -9.5], "RPBE": [2.27, 2.41, -11.7, -6.9, -3.5], "log10_prefactor": 14.3}, {"step": "SiH3OC(CH3)(CHC(CH3)(O))* → SiH3OC(CH3)(CHC(CH3)(O))(g)", "times": "27/10", "rev-vdW-DF2": [1.14, 1.14, 5.8, 7.8, 9.2], "r²SCAN+rVV10": [1.37, 1.37, 3.4, 5.9, 7.6], "optB88-vdW": [1.21, 1.21, 5.1, 7.3, 8.7], "RPBE": [0.16, 0.16, 13.0, 13.1, 13.1], "log10_prefactor": 17.9}]}, {"dose": "SiH4", "sum": "27/10 SiH4(g) + 48/5 C2* → 6 CHCC* + 6/5 CH4(g) + 27/10 Si*", "steps": [{"step": "SiH4(g) → SiH4*", "times": "27/10", "rev-vdW-DF2": [-2.22, 0.0, 5.2, 5.1, 5.1], "r²SCAN+rVV10": [-2.57, 0.0, 5.2, 5.1, 5.1], "optB88-vdW": [-2.09, 0.0, 5.2, 5.1, 5.1], "RPBE": [-1.6, 0.0, 5.2, 5.1, 5.1]}, {"step": "C2* → 2 C*", "times": "18/5", "rev-vdW-DF2": [-1.58, 0.57, 7.1, 8.2, 8.9], "r²SCAN+rVV10": [-1.73, 0.56, 7.3, 8.3, 9.0], "optB88-vdW": [-1.46, 0.65, 6.3, 7.5, 8.3], "RPBE": [-1.48, 0.63, 6.5, 7.7, 8.5], "bonds_at_the_saddle": "C–C 1.90 Å", "log10_prefactor": 13.2}, {"step": "SiH4* → SiH* + 3 H*, with no saddle by assumption", "times": "27/10", "note": "Many starts of SiH4* fell apart as they relaxed on the learned potential PET-MAD, so the simulation lets it split and rejoin with no saddle, beside any path that has one. DFT didn't test that.", "reaction_energy_eV": {"rev-vdW-DF2": -2.19, "r²SCAN+rVV10": -2.43, "optB88-vdW": -1.97, "RPBE": -1.95}}, {"step": "SiH* → Si* + H*", "times": "27/10", "rev-vdW-DF2": [-0.35, 0.51, 8.1, 9.0, 9.6], "r²SCAN+rVV10": [-0.42, 0.5, 8.1, 9.0, 9.6], "optB88-vdW": [-0.27, 0.54, 7.7, 8.7, 9.3], "RPBE": [-0.23, 0.57, 7.4, 8.4, 9.1], "bonds_at_the_saddle": "Si–H 1.56 Å", "log10_prefactor": 13.4}, {"step": "C2* + H* → CHC*", "times": "6", "rev-vdW-DF2": [-0.4, 1.03, 2.8, 4.6, 6.0], "r²SCAN+rVV10": [-0.31, 1.13, 1.7, 3.8, 5.3], "optB88-vdW": [-0.47, 1.04, 2.6, 4.5, 5.9], "RPBE": [-0.49, 1.01, 3.0, 4.9, 6.2], "bonds_at_the_saddle": "C–H 1.46 Å", "log10_prefactor": 13.7}, {"step": "CHC* + C* → CHCC*", "times": "6", "rev-vdW-DF2": [0.85, 1.76, -5.8, -2.5, -0.2], "r²SCAN+rVV10": [0.99, 1.86, -6.8, -3.3, -0.9], "optB88-vdW": [0.73, 1.76, -5.8, -2.5, -0.2], "RPBE": [0.79, 1.75, -5.6, -2.3, -0.1], "bonds_at_the_saddle": "C–C 1.82 Å", "log10_prefactor": 13.0}, {"step": "C* + H* → CH*", "times": "6/5", "rev-vdW-DF2": [0.12, 1.02, 2.8, 4.7, 6.0], "r²SCAN+rVV10": [0.23, 1.11, 1.9, 4.0, 5.4], "optB88-vdW": [0.03, 1.03, 2.7, 4.6, 5.9], "RPBE": [0.03, 1.0, 3.0, 4.9, 6.2], "bonds_at_the_saddle": "C–H 1.47 Å", "log10_prefactor": 13.7}, {"step": "CH* + H* → CH2*", "times": "6/5", "rev-vdW-DF2": [0.92, 1.03, 2.1, 4.1, 5.4], "r²SCAN+rVV10": [1.02, 1.12, 1.2, 3.3, 4.8], "optB88-vdW": [0.86, 1.03, 2.2, 4.2, 5.5], "RPBE": [0.84, 1.01, 2.4, 4.3, 5.6], "bonds_at_the_saddle": "C–H 1.45 Å", "log10_prefactor": 13.2}, {"step": "CH2* + H* → CH3*", "times": "6/5", "rev-vdW-DF2": [0.28, 0.7, 5.5, 6.9, 7.8], "r²SCAN+rVV10": [0.34, 0.77, 4.8, 6.3, 7.4], "optB88-vdW": [0.21, 0.69, 5.7, 7.0, 8.0], "RPBE": [0.23, 0.7, 5.5, 6.9, 7.9], "bonds_at_the_saddle": "C–H 1.61 Å", "log10_prefactor": 13.1}, {"step": "CH3* + H* → CH4*", "times": "6/5", "rev-vdW-DF2": [0.69, 1.25, 0.4, 2.9, 4.6], "r²SCAN+rVV10": [0.84, 1.42, -1.5, 1.3, 3.3], "optB88-vdW": [0.49, 1.12, 1.7, 4.0, 5.5], "RPBE": [0.28, 1.0, 3.0, 5.0, 6.4], "bonds_at_the_saddle": "C–H 1.54 Å", "log10_prefactor": 13.8}, {"step": "CH4* → CH4(g)", "times": "6/5", "rev-vdW-DF2": [0.18, 0.18, 11.5, 11.6, 11.7], "r²SCAN+rVV10": [0.27, 0.27, 10.5, 10.9, 11.1], "optB88-vdW": [0.21, 0.21, 11.2, 11.4, 11.5], "RPBE": [-0.17, 0.0, 13.0, 13.1, 13.1], "log10_prefactor": 13.2}]}]}, "competing_reactions": {"fastest_steps_of_each_reactant_and_ligand": {"Ru(acac)3*": [{"step": "Ru(acac)3* → Ru(CH3C(O)CHC(CH2)O)(acac)2* + H*", "rev-vdW-DF2": [-0.68, 0.08, 12.5, 12.6, 12.6], "r²SCAN+rVV10": [-0.75, 0.09, 12.4, 12.5, 12.5], "optB88-vdW": [-0.67, 0.11, 12.2, 12.3, 12.4], "RPBE": [-0.65, 0.13, 12.0, 12.1, 12.2], "bonds_at_the_saddle": "C–H 1.44 Å", "log10_prefactor": 13.3}, {"step": "Ru(acac)3* → Ru(acac)2* + acac*", "values": "as above"}, {"step": "Ru(acac)3* + H* → Ru(acac)2* + Hacac*", "note": "Its top is the highest of several saddles.", "rev-vdW-DF2": [0.02, 1.47, -2.8, 0.0, 2.0], "r²SCAN+rVV10": [0.21, 1.73, -5.6, -2.3, 0.0], "optB88-vdW": [0.17, 1.42, -2.3, 0.4, 2.4], "RPBE": [0.31, 1.39, -2.0, 0.6, 2.5], "bonds_at_the_saddle": "Ru–O 2.03 Å, O–H 1.39 Å", "log10_prefactor": 12.9}, {"step": "Ru(acac)3* → Ru(acac)3(g)", "rev-vdW-DF2": [5.55, 5.55, -36.2, -25.6, -18.3], "r²SCAN+rVV10": [6.45, 6.45, -45.9, -33.6, -25.0], "optB88-vdW": [5.32, 5.32, -33.7, -23.6, -16.5], "RPBE": [0.76, 0.76, 13.0, 13.1, 13.1], "log10_prefactor": 23.1}], "SiH4*": [{"step": "SiH4* → SiH3* + H*", "values": "as above"}, {"step": "SiH4* → SiH* + 3 H*, with no saddle by assumption", "values": "as above"}, {"step": "SiH4* → SiH4(g)", "rev-vdW-DF2": [2.22, 2.22, -9.1, -5.0, -2.2], "r²SCAN+rVV10": [2.57, 2.57, -12.8, -8.1, -4.8], "optB88-vdW": [2.09, 2.09, -7.7, -3.8, -1.2], "RPBE": [1.6, 1.6, -2.5, 0.4, 2.5], "log10_prefactor": 14.5}], "acac*": [{"step": "acac* → CH3C(O)CHC(CH2)O* + H*", "rev-vdW-DF2": [-0.56, 0.14, 12.3, 12.4, 12.5], "r²SCAN+rVV10": [-0.64, 0.14, 12.3, 12.4, 12.5], "optB88-vdW": [-0.55, 0.17, 11.9, 12.1, 12.3], "RPBE": [-0.52, 0.17, 12.0, 12.2, 12.3], "bonds_at_the_saddle": "C–H 1.50 Å", "log10_prefactor": 13.7}]}, "the_precursor_alone": {"about": "One dose and purge of the precursor on the clean face at 400 °C, in rev-vdW-DF2's simulation.", "gases_given_off_less_taken_up_per_nm2": {"H2(g)": 14, "CO(g)": 9.1, "Ru(acac)3(g)": -1.5, "CO2(g)": 0.1}, "left_on_each_nm2": {"CHCC*": 4.1, "C*": 0.94, "C2*": 0.34}, "one_of_its_routes": "Ru(acac)3(g) → Ru(s) + 3 CHCC* + 6 CO(g) + 9 H2(g)", "steps": [{"step": "Ru(acac)3(g) → Ru(acac)3*", "values": "as above"}, {"step": "Ru(acac)3* → Ru(CH3C(O)CHC(CH2)O)(acac)2* + H*", "values": "as above"}, {"step": "Ru(CH3C(O)CHC(CH2)O)(acac)2* → Ru(acac)2* + CH3C(O)CHC(CH2)O*", "rev-vdW-DF2": [-0.72, 1.1, 2.3, 4.3, 5.7], "r²SCAN+rVV10": [-0.7, 1.15, 1.7, 3.9, 5.4], "optB88-vdW": [-0.5, 1.1, 2.3, 4.3, 5.7], "RPBE": [-0.28, 0.94, 4.0, 5.7, 7.0], "bonds_at_the_saddle": "Ru–O 2.45 Å", "log10_prefactor": 14.0}, {"step": "Ru(acac)2* → Ru(CH3C(O)CHC(CH2)O)(acac)* + H*", "values": "as above"}, {"step": "Ru(CH3C(O)CHC(CH2)O)(acac)* → Ru(acac)* + CH3C(O)CHC(CH2)O*", "values": "as above"}, {"step": "Ru(acac)* → Ru(CH3C(O)CHC(CH2)O)* + H*", "rev-vdW-DF2": [-0.56, 0.2, 11.9, 12.1, 12.2], "r²SCAN+rVV10": [-0.67, 0.14, 12.6, 12.7, 12.7], "optB88-vdW": [-0.4, 0.34, 10.5, 10.9, 11.2], "RPBE": [-0.41, 0.31, 10.8, 11.1, 11.4], "bonds_at_the_saddle": "C–H 1.49 Å", "log10_prefactor": 13.9}, {"step": "Ru(CH3C(O)CHC(CH2)O)* → Ru* + CH3C(O)CHC(CH2)O*", "rev-vdW-DF2": [-0.29, 0.74, 5.7, 7.0, 7.9], "r²SCAN+rVV10": [-0.27, 0.74, 5.7, 7.0, 7.9], "optB88-vdW": [-0.32, 0.74, 5.8, 7.1, 8.0], "RPBE": [-0.18, 0.8, 5.1, 6.5, 7.5], "bonds_at_the_saddle": "Ru–O 2.81 Å", "log10_prefactor": 13.5}, {"step": "CH3C(O)CHC(CH2)O* → CH2C(O)CHC(CH2)O* + H*", "times": "3", "values": "as above"}, {"step": "CH2C(O)CHC(CH2)O* → CH2C(O)CHC(CH)O* + H*", "times": "3", "values": "as above"}, {"step": "CH2C(O)CHC(CH)O* → CH2C(O)CHC(C)O* + H*", "times": "3", "values": "as above"}, {"step": "CH2C(O)CHC(C)O* → CH2C(CH)O* + CCO*", "times": "3", "rev-vdW-DF2": [0.07, 1.1, 3.1, 5.1, 6.5], "r²SCAN+rVV10": [0.18, 1.29, 1.1, 3.4, 5.1], "optB88-vdW": [-0.02, 1.06, 3.5, 5.4, 6.8], "RPBE": [-0.39, 0.83, 6.0, 7.5, 8.6], "bonds_at_the_saddle": "C–C 2.11 Å", "log10_prefactor": 14.8}, {"step": "CH2C(CH)O* → CH2C(C)O* + H*", "times": "3", "rev-vdW-DF2": [-0.49, 0.4, 10.2, 10.8, 11.2], "r²SCAN+rVV10": [-0.64, 0.34, 10.8, 11.3, 11.6], "optB88-vdW": [-0.34, 0.51, 9.0, 9.8, 10.3], "RPBE": [-0.38, 0.38, 10.4, 11.0, 11.4], "bonds_at_the_saddle": "C–H 1.48 Å", "log10_prefactor": 14.3}, {"step": "CH2C(C)O* → CCO* + CH2*", "times": "3", "rev-vdW-DF2": [-0.26, 0.67, 7.8, 9.0, 9.8], "r²SCAN+rVV10": [-0.2, 0.8, 6.5, 7.8, 8.8], "optB88-vdW": [-0.26, 0.69, 7.6, 8.8, 9.6], "RPBE": [-0.56, 0.44, 10.3, 11.0, 11.5], "bonds_at_the_saddle": "C–C 1.96 Å", "log10_prefactor": 14.9}, {"step": "CCO* → CO* + C*", "times": "6", "rev-vdW-DF2": [-0.98, 0.49, 8.1, 8.9, 9.5], "r²SCAN+rVV10": [-1.14, 0.44, 8.6, 9.3, 9.8], "optB88-vdW": [-0.84, 0.61, 6.8, 7.8, 8.6], "RPBE": [-0.78, 0.59, 7.0, 8.0, 8.7], "bonds_at_the_saddle": "C–C 1.67 Å", "log10_prefactor": 13.2}, {"step": "CO* → CO(g)", "times": "6", "rev-vdW-DF2": [2.19, 2.19, -6.9, -2.9, -0.2], "r²SCAN+rVV10": [2.37, 2.37, -8.8, -4.5, -1.5], "optB88-vdW": [2.07, 2.07, -5.6, -1.8, 0.7], "RPBE": [1.63, 1.63, -0.9, 2.0, 4.0], "log10_prefactor": 16.3}, {"step": "CH2* → CH* + H*", "times": "3", "values": "as above"}, {"step": "CH* + C* → CHC*", "times": "3", "values": "as above"}, {"step": "CHC* + C* → CHCC*", "times": "3", "values": "as above"}, {"step": "2 H* → H2*, with no saddle by assumption", "times": "9", "note": "Many starts of H2* fell apart as they relaxed on the learned potential PET-MAD, so the simulation lets it split and rejoin with no saddle, beside any path that has one. DFT didn't test that.", "reaction_energy_eV": {"rev-vdW-DF2": 0.81, "r²SCAN+rVV10": 0.92, "optB88-vdW": 0.74, "RPBE": 0.74}}, {"step": "H2* → H2(g)", "times": "9", "rev-vdW-DF2": [0.53, 0.53, 9.0, 9.9, 10.5], "r²SCAN+rVV10": [0.68, 0.68, 7.4, 8.6, 9.4], "optB88-vdW": [0.47, 0.47, 9.6, 10.4, 10.9], "RPBE": [0.32, 0.32, 11.3, 11.8, 12.1], "log10_prefactor": 14.6}, {"step": "Ru* → Ru(s)", "values": "as above"}]}, "by_thermodynamics": {"about": "Each reactant's most favourable overall reaction by itself or with the film, whatever its rate, among the calculated solids and this network's gases, by rev-vdW-DF2's free energy at 300 °C.", "Ru(acac)3": {"reaction": "Ru(acac)3(g) → Ru(s) + 27/4 C(s) + 3 CO2(g) + 21/4 CH4(g)", "electronic energy, and free energy at 200, 300 and 400 °C with each gas at 1 bar, in eV": {"rev-vdW-DF2": [-4.47, -9.47, -10.4, -11.32], "r²SCAN+rVV10": [-4.12, -9.11, -10.05, -10.97], "optB88-vdW": [-4.3, -9.3, -10.24, -11.15], "RPBE": [-5.27, -10.27, -11.2, -12.12]}, "agreement": "The functionals agree on the sign at 300 °C, where they differ by up to 1.15 eV, or 11% of its mean size."}, "SiH4": {"reaction": "Ru(s) + SiH4(g) → RuSi(s) + 2 H2(g)", "electronic energy, and free energy at 200, 300 and 400 °C with each gas at 1 bar, in eV": {"rev-vdW-DF2": [-1.39, -1.91, -2.01, -2.11], "r²SCAN+rVV10": [-1.5, -2.02, -2.12, -2.22], "optB88-vdW": [-1.15, -1.67, -1.76, -1.87], "RPBE": [-1.21, -1.73, -1.83, -1.93]}, "agreement": "The functionals agree on the sign at 300 °C, where they differ by up to 0.36 eV, or 19% of its mean size."}}, "decomposition_in_the_gas": {"method": "Single points in Gaussian bases in our DFT code, on PBE0-D3(BJ) structures, for the single steps that a search with the learned potential OrbMol-v2 found likeliest. Saddles have transition-state theory's rates, and bonds that break without one a ceiling, from rejoining at every collision. The rates are for 10 Pa of the vapour in 100 Pa of N2, and are forward ones alone, so less is lost where the products rejoin. Surfaces, chains and routes of several steps aren't counted, and can be far faster. Against 5 measured rates of silanes' and aluminium alkyls' eliminations at high pressure, the rates were off by a mean factor of 18.1 in ωB97M-V, 19.8 in PBE0-D3(BJ) and 86.0 in r²SCAN-D4. As free-energy barriers, in ωB97M-V, 8 differences between them of over 0.2 eV (0.68 on average) were 29% off, and 100% had the right sign. So ωB97M-V missed our pass mark (tenfold, with differences under 50% off and 85% right in sign). No transition metal's rate was checked, nor the slowing at low pressure. These rates aren't in the simulation.", "Ru(acac)3": {"fastest_at_400_°C": "Ru(acac)3 → Ru(CH3C(O)CHCO)(acac)2 + CH3", "log10 of a ceiling on the calculated channels' forward rate per second at 200, 300 and 400 °C": {"ωB97M-V": [-11.2, -6.0, -2.2], "PBE0-D3(BJ)": [-10.8, -5.5, -1.7], "r²SCAN-D4": [-7.6, -3.1, 0.1], "ωB97M(2)": [-9.3, -4.5, -1.1]}}, "SiH4": {"fastest_at_400_°C": "SiH4 → SiH2 + H2", "doubts": ["This molecule is one of the check's. At 837 °C and high pressure, ωB97M-V's rate for single molecules is 7.4 times too slow."], "log10 of the calculated channels' forward rate per second at 200, 300 and 400 °C": {"ωB97M-V": [-13.9, -9.4, -6.3], "PBE0-D3(BJ)": [-14.8, -10.2, -6.9], "r²SCAN-D4": [-15.2, -10.5, -7.2], "ωB97M(2)": [-14.9, -10.2, -7.0], "CCSD(T)": [-14.4, -9.8, -6.7]}}}}, "simulated_growth": {"about": "Simulated every 25 °C. Growth is the metal's atoms a nm² in the last cycle, and counts from 0.15. It's unlimited, as in chemical vapour deposition, if it's over 30 or if a dose of the precursor by itself still deposits over a quarter as much after 200 to 1,900 s of it, on the shared steps, which lack any traps or routes that this cycle's add. That deposit may then still be changing, by tenfold or more. What one reactant deposits otherwise is named at about that share, and etching is a net loss of the metal. Such rates assume an endless supply of gas. Self-limited growth needn't be saturated, since the cycle may clear the residues that stop a reactant by itself. A window is where growth is self-limited, the metal's share of the deposit is within 9 at.% of the film's, the precursor doesn't go on depositing with its residues, and no foreign solid is named. One is named only if it's favoured at the end of every dose (in unlimited growth, of the precursor's), among the elements and the incomplete set of compounds, nearly all binary, that were calculated. The face also has to hold over one atom a nm² of each of its foreign elements, even if only in whole ligands, so a solid may be favoured within a window too. Of several, the one that gains most for each of its atoms is named, though another may be more stable. All four functionals put every checked deposition from a halide, a carbonyl or RuO4 too far uphill, by about half of its enthalpy's mean size, so a lack of growth, or etching, may be false even where they agree.", "doubt": "As the precursor lands, a ligand already lets go of much of its hold on the metal, so its binding includes that, and its first barriers aren't those of the whole molecule. Whether a search finds such a form is partly chance, and can make similar precursors' binding differ by over 2 eV. The precursor's carbon has no sink in the model's main runs, so any that stays shuts the face, and limits the growth by assumption. A lack of deposition by the precursor alone, or a window's upper end, is therefore no sign that it's stable. In the other limit, if its carbon can also become graphite with no barrier, which may be too easy, the precursor alone first goes on depositing at 175 °C in rev-vdW-DF2. Only bare C atoms and chains become graphite, so any other fragments can jam the face, and delay that by over 100 K.", "rev-vdW-DF2": {"outcomes": {"50 to 650 °C": "no growth of Ru, with solid Si favoured"}, "°C": [100, 150, 200, 250, 300, 350, 400], "Ru in a cycle": [0, 0, 0, 0, 0, 0, 0], "Ru from the precursor alone, with no sink for its carbon": [0, 0.0075, 0.0053, 0, 0, 0, 0], "Ru from the precursor alone, if its residues can form solids, and its carbon graphite, with no barrier": [0, 0.069, 2.0, 38, 460, 3300, 20000], "C left in broken ligands by its first dose": [8.0, 9.6, 17, 16, 15, 15, 14], "at_400_°C_where_the_cycles_give_no_growth": {"left_on_each_nm2": {"Si*": 20, "CHCC*": 3.5, "C2*": 1.3, "C*": 0.96}, "most_limiting_step": "The face is still slowly filling with C, of which the doses remove less than they bring."}}, "r²SCAN+rVV10": {"outcomes": {"50 °C": "no growth of Ru, with solid Si favoured", "75 to 100 °C": "no growth of Ru, with solid SiO2 favoured", "125 to 650 °C": "no growth of Ru, with solid Si favoured"}, "°C": [100, 150, 200, 250, 300, 350, 400], "Ru in a cycle": [0, 0, 0, 0, 0, 0, 0], "Ru from the precursor alone, with no sink for its carbon": [0, 0, 0, 0, 0, 0, 0], "Ru from the precursor alone, if its residues can form solids, and its carbon graphite, with no barrier": [0, 0.0056, 0.33, 5.3, 81, 720, 4800], "C left in broken ligands by its first dose": [6.1, 9.1, 11, 17, 14, 16, 15], "at_400_°C_where_the_cycles_give_no_growth": {"left_on_each_nm2": {"Si*": 20, "CHCC*": 4.3, "C2*": 0.84, "C*": 0.46}, "most_limiting_step": "The face is still slowly filling with C, of which the doses remove less than they bring."}}, "optB88-vdW": {"outcomes": {"50 to 650 °C": "no growth of Ru, with solid Si favoured"}, "°C": [100, 150, 200, 250, 300, 350, 400], "Ru in a cycle": [0, 0, 0, 0, 0, 0, 0], "Ru from the precursor alone, with no sink for its carbon": [0, 0, 0.0063, 0, 0, 0, 0], "Ru from the precursor alone, if its residues can form solids, and its carbon graphite, with no barrier": [0, 0.14, 2.0, 29, 380, 1600, 7700], "C left in broken ligands by its first dose": [8.0, 10, 17, 16, 16, 15, 15], "at_400_°C_where_the_cycles_give_no_growth": {"left_on_each_nm2": {"Si*": 20, "CHCC*": 4.2, "C2*": 0.96, "C*": 0.44}, "most_limiting_step": "The face is still slowly filling with C, of which the doses remove less than they bring."}}, "RPBE": {"outcomes": {"50 to 650 °C": "no growth of Ru, with solid Si favoured"}, "°C": [100, 150, 200, 250, 300, 350, 400], "Ru in a cycle": [0, 0, 0, 0, 0, 0, 0], "Ru from the precursor alone, with no sink for its carbon": [0, 0, 0, 0, 0, 0, 0], "Ru from the precursor alone, if its residues can form solids, and its carbon graphite, with no barrier": [0, 0, 0, 0, 0, 0, 0], "C left in broken ligands by its first dose": [4.8, 2.5, 1.2, 1.2, 1.2, 1.2, 1.1], "at_400_°C_where_the_cycles_give_no_growth": {"left_on_each_nm2": {"Si*": 20, "C*": 1.4}, "most_limiting_step": "The face is still slowly filling with C, of which the doses remove less than they bring."}}, "rev-vdW-DF2, if every adsorbate crowds every other": {"50 to 75 °C": "no growth of Ru, with solid Ru2Si3 favoured", "100 to 125 °C": "no growth of Ru, with solid SiO2 favoured", "150 to 225 °C": "no growth of Ru, with solid C favoured", "250 to 650 °C": "no growth of Ru, with solid Ru2Si3 favoured"}}, "one_simulated_cycle": {"about": "Cycle 100 of rev-vdW-DF2's simulation at 400 °C, on each nm². Only the largest amounts are given.", "doses": [{"dose": "Ru(acac)3", "gases_given_off_less_taken_up": {}, "left_after_its_purge": {"Si*": 20, "CHCC*": 3.5, "C2*": 1.3, "C*": 0.96}}, {"dose": "SiH4", "gases_given_off_less_taken_up": {}, "left_after_its_purge": {"Si*": 20, "CHCC*": 3.5, "C2*": 1.3, "C*": 0.96}}]}, "simulated_window_up_to_400_°C": {"rev-vdW-DF2": "none", "r²SCAN+rVV10": "none", "optB88-vdW": "none", "RPBE": "none", "agreement": "No functional has one.", "rev-vdW-DF2, if every adsorbate crowds every other": "none"}}